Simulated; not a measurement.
{"formula": "Ba2YGaTe5", "space_group": "Cmc2_1", "property": "Seebeck coefficient against doping and temperature", "of": {"carriers": "holes"}, "method": {"name": "Boltzmann equation at a constant relaxation time, on HSE06's bands with spin–orbit coupling, as our own script fitted them to its levels and r²SCAN's", "program": "The DFT code and BoltzTraP2 26.3.1", "known_error": "In our tests on 16 doped crystals with gaps under 1 eV in r²SCAN, it missed 66 measured coefficients by 20 μV/K in the median, and nine in ten by under 70. Our checks add no k-points between the lines that a note describes, so a value can occasionally be off by several times what they show, above all where many bands cross near an edge, as in a supercell."}, "notes": ["Each mass is that of one parabolic band with as many holes and the same conductivity or Seebeck coefficient. Those are of the holes alone, and count the undoped crystal's own among them.", "The values without an axis are for grains of all orientations side by side.", "While one sign of carrier conducts, the coefficient depends on how the relaxation time changes with energy, and not on its length. The second set of values has scattering in proportion to the density of states, which in doped crystals missed measurements by more, nearly always falling short, and sometimes had the wrong sign.", "Doping only moves the Fermi level in the static crystal's bands, which is crude at 10²¹ per cm³. Phonon drag and polarons are left out, and whether the crystal can be so doped or so heated isn't calculated.", "The remaining notes are on the crystal's structure and ground state.", "Without spin–orbit coupling, a narrow gap in r²SCAN+rVV10 of a compound of Sb, Te, Hg or Tl can be too wide as well as too narrow.", "With spin–orbit coupling a gap in r²SCAN+rVV10 is usually too narrow, so it needn't be nearer the real one than the gap without."], "caution": "Some of these results are doubtful; see the notes after them.", "structure": {"cell": {"a": 4.467, "b": 20.16, "c": 14.149}, "sites": [["Ba", "4a", 0, 0.1215, 0], ["Ba", "4a", 0, 0.1268, 0.3612], ["Y", "4a", 0, 0.204, 0.6625], ["Ga", "4a", 0, 0.4405, 0.2609], ["Te", "4a", 0, 0.0439, 0.653], ["Te", "4a", 0, 0.2969, 0.0175], ["Te", "4a", 0, 0.3126, 0.3168], ["Te", "4a", 0, 0.3518, 0.6795], ["Te", "4a", 0, 0.4984, 0.9207]], "relaxed_in": "r²SCAN+rVV10", "starting_structure": "a measured one from the Crystallography Open Database"}, "values": {"net_doping_per_cm3": [1e+18, 1e+19, 1e+20, 1e+21], "seebeck_coefficient_microvolt_per_K": {"300 K": [410, 226, 103, 19], "600 K": [538, 344, 172, 43], "900 K": [416, 404, 219, 66]}, "seebeck_coefficient_with_scattering_by_density_of_states_microvolt_per_K": {"300 K": [329, 146, 45, -7], "600 K": [444, 252, 96, -4], "900 K": [196, 313, 140, 8]}, "seebeck_coefficient_by_axis_microvolt_per_K": {"a": {"300 K": [415, 233, 114, 29], "600 K": [554, 361, 189, 62], "900 K": [269, 424, 242, 94]}, "b": {"300 K": [396, 211, 87, 17], "600 K": [518, 324, 158, 31], "900 K": [568, 389, 205, 45]}, "c": {"300 K": [439, 255, 116, null], "600 K": [554, 358, 174, null], "900 K": [411, 403, 212, null]}}, "conductivity_over_relaxation_time_1e18_per_ohm_m_s": {"300 K": [0.052, 0.49, 3.9, 24], "600 K": [0.041, 0.4, 3.6, 22], "900 K": [0.043, 0.34, 3.2, 21]}, "conductivity_over_relaxation_time_by_axis_1e18_per_ohm_m_s": {"a": {"300 K": [0.041, 0.39, 3.5, 28], "600 K": [0.036, 0.35, 3.4, 27], "900 K": [0.047, 0.33, 3.2, 26]}, "b": {"300 K": [0.082, 0.76, 5.1, 28], "600 K": [0.056, 0.55, 4.5, 25], "900 K": [0.047, 0.43, 3.9, 22]}, "c": {"300 K": [0.032, 0.31, 3.3, null], "600 K": [0.031, 0.31, 3.0, null], "900 K": [0.033, 0.27, 2.5, null]}}, "undoped_seebeck_coefficient_microvolt_per_K": {"600 K": -314, "900 K": -238}, "undoped_seebeck_coefficient_with_scattering_by_density_of_states_microvolt_per_K": {"600 K": -509, "900 K": -383}, "undoped_seebeck_coefficient_by_axis_microvolt_per_K": {"a": {"600 K": -584, "900 K": -428}, "b": {"600 K": 639, "900 K": 538}, "c": {"600 K": -366, "900 K": -237}}, "undoped_conductivity_over_relaxation_time_1e18_per_ohm_m_s": {"600 K": 0.0012, "900 K": 0.032}, "undoped_conductivity_over_relaxation_time_by_axis_1e18_per_ohm_m_s": {"a": {"600 K": 0.0019, "900 K": 0.056}, "b": {"600 K": 0.00059, "900 K": 0.014}, "c": {"600 K": 0.00099, "900 K": 0.026}}, "undoped_carriers_of_each_sign_per_cm3": {"600 K": 8800000000000000.0, "900 K": 2.7e+17}, "fermi_level_below_the_valence_band_top_eV": {"300 K": [-0.06, 0.01, 0.12, 0.37], "600 K": [-0.18, -0.06, 0.09, 0.36], "900 K": [-0.34, -0.16, 0.04, 0.34]}, "conductivity_mass_in_electron_masses": {"300 K": [0.55, 0.58, 0.72, 1.2], "600 K": [0.69, 0.7, 0.77, 1.3], "900 K": [0.82, 0.82, 0.88, 1.4]}, "seebeck_mass_in_electron_masses": {"300 K": [0.52, 0.56, 0.8, 0.63], "600 K": [0.71, 0.72, 0.81, 0.72], "900 K": [0.78, 0.78, 0.81, 0.75]}, "highest_power_factor_over_relaxation_time_1e10_W_per_m_K2_s": {"300 K": 4.3, "600 K": 11, "900 K": 17}, "doping_at_that_power_factor_per_cm3": {"300 K": 1e+20, "600 K": 2e+20, "900 K": 2e+20}, "seebeck_coefficient_at_that_power_factor_microvolt_per_K": {"300 K": 90, "600 K": 140, "900 K": 160}, "with_a_coefficient_of_at_least_100_microvolt_per_K": {"highest_power_factor_over_relaxation_time_1e10_W_per_m_K2_s": {"300 K": 4.2}, "doping_at_that_power_factor_per_cm3": {"300 K": 1e+20}, "seebeck_coefficient_at_that_power_factor_microvolt_per_K": {"300 K": 101}}, "gap_of_these_bands_eV": 0.82}, "ground_state": {"method": "r²SCAN+rVV10", "program": "dft", "energy_above_hull_meV_per_atom": 0, "magnetic_order": "none"}, "notes_on_the_results": {"notes": ["The bands are r²SCAN's, corrected by a fit to HSE06's own levels at 36 k-points. Near the edges the fit misses a point that is left out of it by about 1 meV, on average.", "The bands have a gap of 0.82 eV, against a gap of 0.49 eV in r²SCAN with spin–orbit coupling.", "The sums count the calculated bands' states within 1.2 eV of the band edges, with BoltzTraP2's limit on the Fermi function's argument (fd._FD_XMAX) set to 60. For the second set, our script finds the mean squared velocity at each energy in bins of 0.005 meV, on up to eight randomly shifted k-meshes.", "BoltzTraP2 interpolated the bands from 153 k-points that symmetry leaves distinct, and misses further points near the edges by about 3 meV. The crystal's lattice planes lie up to 14.1 Å apart, so each k-point near a band edge was put on a line of 12 across the zone, at right angles to those planes. As a check, the sums were repeated with lines of half as many, and with a Fourier series that is smoother from one line to the next, each time with other random shifts. That changes the given tables of Seebeck coefficients and conductivities by 3% or less, with a coefficient's size taken as at least 86 μV/K and at most 500. Any that it changes by over 5%, or doesn't give, is null, as is an axis's coefficient wherever its conductivity is. So is any mass or power factor that rests on one, or itself changes by over 10%, or whose best doping isn't settled.", "The undoped crystal's own electrons and holes change the coefficient by 10 μV/K or more up to 10¹⁸ per cm³ at 900 K, and the second set's often at heavier doping and lower temperature too. Those values hang on the gap, and on giving electrons and holes the same relaxation time.", "The undoped values hang on the gap, and the coefficient above all on the assumption that electrons and holes have the same relaxation time. At 600 K they hold only for a perfect crystal, since a real one's defects can outnumber so few carriers. At 300 K so few carriers cross the gap that they aren't given.", "The highest power factor is sought among the dopings of 10¹⁷ to 10²¹ per cm³ that give the coefficient the carriers' own sign, and leave the Fermi level within 0.5 eV of the gap. At 300 K its coefficient is under 100 μV/K in size, so the carriers' own conduction of heat would leave a poor thermoelectric."]}, "run_times": {"this_property": ["r²SCAN single point (18 atoms, 20 k-points): 29 s on 4 vCPUs (AMD EPYC).", "r²SCAN single point (18 atoms, 81 k-points): 22 s on 16 vCPUs (AMD EPYC).", "r²SCAN single point with band energies, 2 runs (18 atoms, 40 k-points): 23 s (bands at 16 k-points) and 54 s (bands at 66 k-points) on 16 vCPUs (AMD EPYC).", "r²SCAN+SOC single point with band energies, 4 runs (18 atoms, 40 k-points): from 32 s (bands at 6 k-points) to 3.5 min (bands at 49 k-points) on 16 vCPUs, summing to 7.9 min.", "Gaussian-process model of a hybrid's correction to the bands, 3 runs: 1 to 2 s each on 4 vCPUs (Intel Xeon), summing to 5 s.", "HSE06+SOC single point with band energies, 5 runs (18 atoms, 10 k-points, bands at 6 k-points, light settings): 2.9 to 4.2 min each on 32 vCPUs (AMD EPYC), summing to 17 min.", "r²SCAN+SOC single point with band energies, 2 runs (18 atoms, 40 k-points, bands at 33 k-points): 3.6 to 3.7 min each on 16 vCPUs (Intel Xeon).", "BoltzTraP2, band interpolation and Boltzmann transport, 3 runs (18 atoms, 28 bands): from 11 s (129 irreducible k-points) to 14 s (153 irreducible k-points) on 4 vCPUs (AMD EPYC), summing to 36 s.", "Together these used 14 vCPU-hours."]}}